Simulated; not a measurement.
{"formula": "Fr2NaPbF6", "space_group": "Fm-3m", "property": "relaxed structure and formation energy", "method": {"name": "r²SCAN", "program": "dft", "known_error": "On oxides and halides in our tests, it missed measured formation enthalpies by 0.07 eV per atom and volumes by 1% on average."}, "notes": ["A learned potential took the relaxation's first steps, and DFT finished it. No distortion of lower symmetry was looked for, except any that an order of spins or orbitals brings, so the crystal may be unstable against one.", "The values with spin–orbit coupling rest on a further run, with no atom moved and the spins started along c. All the others leave it out. In our tests on four compounds of Pb, formation energies lay 0.12 eV per atom below measured enthalpies on average without the coupling, and 0.03 below with it.", "The hull is built from a list of measured and predicted phases of these elements, in the same method. Most of those were relaxed by a learned potential and then loosely by DFT, which in a few left the potential's cell as it was.", "The formation energy is relative to bcc Fr (a calculated form, as the solid has never been made), bcc Na, fcc Pb and F₂ molecules.", "Our list of phases has no other structure of this formula, so none was compared.", "Nearly all the compounds of Fr from which the hull is built are copies of like elements' compounds, so a missing competing phase is likelier than usual.", "Francium has no stable isotope, so this crystal is radioactive.", "Its gap is called direct or indirect in the zone of the magnetic cell, which is twice as large as the crystal's primitive cell and folds its bands.", "r²SCAN can choose the wrong magnetic order, or give one to a crystal that really has none."], "caution": "Some of these results are doubtful; see the notes after them.", "values": {"formation_energy_eV_per_atom": -2.687, "energy_above_hull_meV_per_atom": 27, "band_gap_eV": 0.38, "gap_is_direct": false, "least_direct_gap_eV": 0.65, "density_g_per_cm3": 6.71, "volume_Å3_per_atom": 19.55, "magnetic_order": "antiferromagnetic", "kind_of_order_is_decided_in_this_method": true, "net_moment_μB_per_formula_unit": 0.0, "formation_energy_with_spin_orbit_eV_per_atom": -2.654, "band_gap_with_spin_orbit_eV": 0.38, "dimensions_of_bonding": 3, "is_polar": false, "nearest_neighbours_Å": {"Pb–F": 2.26, "Na–F": 2.35, "Fr–F": 3.26}, "neighbours": {"Fr": "12 F at 3.26 Å [FrF₁₂ cuboctahedron]", "Na": "6 F at 2.35 Å [NaF₆ octahedron]", "Pb": "6 F at 2.26 Å [PbF₆ octahedron]", "F": "1 Pb at 2.26 Å, 1 Na at 2.35 Å and 4 Fr at 3.26 Å"}, "shortest_distances_of_other_pairs_Å": {"Fr–Na": 3.99, "Fr–Pb": 3.99}, "lowest_mixture_of_other_formulas": [{"formula": "Fr2PbF6", "space_group": "P-3m1", "share_of_atoms": 0.45, "formation_energy_eV_per_atom": -2.618, "structure_is_by_analogy": true}, {"formula": "FrPbF3", "space_group": "R3c", "share_of_atoms": 0.25, "formation_energy_eV_per_atom": -2.677, "structure_is_by_analogy": true}, {"formula": "NaF", "space_group": "Fm-3m", "share_of_atoms": 0.2, "formation_energy_eV_per_atom": -2.951, "structure_is_from": "the Materials Project"}, {"formula": "FrF", "space_group": "Fm-3m", "share_of_atoms": 0.1, "formation_energy_eV_per_atom": -2.761, "structure_is_by_analogy": true}], "energy_above_that_mixture_meV_per_atom": 27}, "structure": {"cell": {"a": 9.213}, "sites": [["Fr", "8c", 0.25, 0.25, 0.25], ["Na", "4a", 0, 0, 0], ["Pb", "4b", 0.5, 0.5, 0.5], ["F", "24e", 0.2551, 0, 0]], "relaxed_in": "r²SCAN", "before_relaxation": {"source": "a guess, made by putting other elements into another crystal's structure, with its cell estimated from like compounds, by learned potentials and a fit to DFT's volumes", "space_group": "Fm-3m", "cell": {"a": 9.238}, "sites": [["Fr", "8c", 0.25, 0.25, 0.25], ["Na", "4a", 0, 0, 0], ["Pb", "4b", 0.5, 0.5, 0.5], ["F", "24e", 0.2528, 0, 0]]}}, "notes_on_the_results": {"notes": ["Through its 6 F, Na shares corners with 6 Pb. Through its 6 F, Pb shares corners with 6 Na. That count leaves out Fr.", "The relaxed crystal is itself among the listed phases, one built by analogy with a form of Cs₂NaPbF₆.", "Spin–orbit coupling changes the gap by at most a third, and on average narrows the direct gaps by under a third of the least one, so the bands are taken not to be inverted by it.", "In r²SCAN, a gap as narrow as this crystal's is often half the real one, or less.", "By the formula's charges, its Pb has a partly filled s shell, so in the real crystal those ions may split into two valences, and have no moments. In our tests the lowest forms of BaBiO₃, SrBiO₃ and BiO₂ had two Bi sites and no moments."]}, "run_times": {"relaxation_and_ground_state": ["The learned potential PET-MAD, first guess at the structure, which DFT may not use (10 atoms): 16 s on 4 vCPUs (Intel Xeon).", "r²SCAN single point, 5 runs (10 atoms): from 4 s (5×5×5 k-mesh, light settings) to 24 s (8×8×8 k-mesh, spin-polarised) on 4 vCPUs (AMD EPYC), summing to 55 s.", "r²SCAN single point, 3 runs (20 atoms, spin-polarised): from 7 s (108 k-points, light settings) to 18 s (256 k-points) on 16 vCPUs, summing to 39 s.", "r²SCAN relaxation (10 atoms, 6×6×6 k-mesh, spin-polarised, 6 steps): 38 s on 16 vCPUs (Intel Xeon).", "r²SCAN single point with band energies, 3 runs (20 atoms, spin-polarised): from 10 s (36 k-points, bands at 10 k-points) to 38 s (256 k-points, bands at 39 k-points) on 16 vCPUs, summing to 83 s.", "r²SCAN+SOC single point with band energies, 2 runs (20 atoms, 36 k-points): 2.4 min (bands at 10 k-points) and 13 min (with a search for the band edges over many further k-points) on 16 vCPUs (Intel Xeon).", "Together these used 4.9 vCPU-hours."]}}